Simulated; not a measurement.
{"film": "amorphous InGaZnO₄ of low density (5.24 g/cm³)", "defect": "one or two trapped holes", "series": "Trapped holes in amorphous InGaZnO₄ of low density (5.24 g/cm³), from site to site", "method": "Plane-wave PAW DFT in our DFT code, at the one k-point (¼, ¼, ¼) and at the film's own fixed lattice. r²SCAN found the structures, with the middle of a smooth cutoff at 330 eV in the searches and then at 540 eV. HSE06, DD-PBE0 and HISS are single points at those structures, at 510 eV. DD-PBE0 has 1/ε∞ = 0.307 of exact exchange, by the film's calculated ε∞, and HISS is a double range-separated hybrid. An even number of electrons was relaxed without spin, and then tested for a lower magnetic state in r²SCAN, but not in the hybrids. \"HSE06, relaxed\" is no single point, but has each structure converged again in HSE06. At each charge DFT relaxed starting structures about the site. Where a first round of those gave a form of the wanted sort, with an even number of electrons, a learned potential proposed more. The lowest form of that sort was taken, which needn't be the lowest in the cell. Where hops were searched, it then settled, step by step, into any lower minimum that it reaches with its charge kept, either over less than 0.2 eV or, if that minimum is no hop away, by a way no higher than its lowest hop. The film wasn't annealed about it. No atom comes or goes, and charge 0 is the perfect film. At +2 two O are bonded, as a peroxide. The first starts lay within about 3.5 Å of the chosen O, and were followed wherever they relaxed to. At +1 one hole is trapped, within 4.2 Å of the chosen O, and may lie on other atoms. A single hole counts as trapped if two atoms have at least 0.45 of its spin in r²SCAN, by Hirshfeld's moments. r²SCAN tends to spread a hole, and to distort the film too little about it. It may find none where a hybrid would, and the hybrids' single points may bind one too weakly. That, or a missed form, would make the correlation energy U too low. So a hole was also relaxed in HSE06 directly, with the metals pushed back from one O near the defect, and the spin set there. It began from r²SCAN's lowest minimum, or from the form with no hole, and r²SCAN's starts may include its result. In \"HSE06, relaxed\", levels and comparisons between sites take the lower of the two forms, unless that hole went over 4.2 Å away. Where it's over 0.1 eV the lower, those comparisons leave out the other methods' values that involve this charge, as a film's means always do. They leave out those values in every method where HSE06's hole didn't stay at the defect, and r²SCAN's lies over 0.2 eV above one that spread or went elsewhere. A formation energy has the Fermi level at the same method's conduction edge and has Kumagai and Oba's correction for a charge's images. A level (q/q′) is the Fermi level at which those charges' lowest forms tie. Unless they say otherwise, levels are counted from the same method's conduction edge in the perfect cell, with its atoms at rest, so a positive one is in the band. The valence edge is that cell's highest filled level, and a level under it means that the holes would rather be in the band. Two charges' forms may lie at different places, and what is calculated from both then includes the energy of that move. The edges are from a 2×2×2 mesh through Γ. Electrons that spread over more than a quarter of the atoms are the band's, and give no value. Atoms' charges and spins, lengths and harmonic wavenumbers are r²SCAN's, the last with all but the defect's own atoms held. A free energy adds the ideal gases, those atoms' modes and an O₂'s spin states, less the chosen O's three modes for each O of the film that those atoms include or replace, and no other change in the film's vibrations or edges. To see whether the glass itself had relaxed, each of r²SCAN's forms was undone and relaxed, which can miss a gain. A form one hop away wasn't, and may include one. It's the end of a hop that was recorded, and others may end lower. In, Ga and Zn count as bonded to O, F or N within 2.65, 2.35 and 2.5 Å, and to Cl within 0.35 more. Two anions are bonded within 2.1 Å, or 2.3 with Cl. A metal's count of O leaves out an added O₂. Its bond to O is broken or made if it passes that length by 0.15 Å on both sides. Coordinates are in Å from the middle of the defect's anions, or from the O that has most of a lone hole, as are a form's distances to the chosen site and to other forms. The film's change leaves out any atom that is added or taken out, with its bonds.", "film's_making": "The film is modelled by 8 cubic, periodic and stoichiometric cells of 168 atoms, with no surface and no hydrogen of their own. A learned potential cooled each from a melt, at 10 K/ps from 1,900 to 700 K, in a swollen box that it then released, which left it less dense, with wider voids. r²SCAN relaxed the cells to zero pressure, though a cube keeps a shear stress of about 1 GPa, and aged them: it put a vacancy (neutral, and +2) or a proton at each O, or a hydride beside each metal atom, relaxed, undid that and relaxed again, and kept any form that was over 0.04 eV lower with no O–O or metal–metal bond. A wider search can still find lower ones. A sputtered or ALD film isn't made so, and its structure may differ.", "known_errors": "At 30 sites of ten such defects in three compositions, r²SCAN's search was repeated with up to twice the starts and other random shakes. Of their 55 forms, 51 kept their energy within 0.05 eV. The other four differed by 0.3 to 0.5 eV (20 to 35% of r²SCAN's mean gap), two each way, so a search can miss a lower form. In cells four times as large, relaxed again in r²SCAN at the lower cutoff and with no new search, 55 formation energies moved by 0.13 eV, and 39 levels by 0.12 (root mean squares; both about 9% of that gap). Those of charged added O, of two holes and of two trapped electrons moved by up to 0.5. One lone hole spread further there. At the same structures, 16 r²SCAN levels differed in VASP by 0.04 eV, and 47 formation energies by 0.08 (root mean squares; 3 and 6% of that gap). From each method's conduction edge, 27 two-electron levels of added O, and of N, F or Cl in an O's place, lay on average 0.60 eV higher in r²SCAN than in the RPA with G₀W₀'s edge, and 0.42 higher in HSE06 (20 and 14% of G₀W₀'s gap). DD-PBE0's and HISS's differed from the RPA's by 2 and 4% of it (root mean squares).", "lab_check": "No energy or level of this defect in an amorphous film was compared with a measurement, so those and their trends with composition are unchecked. We found no sound measured energy of a peroxide of In, Ga or Zn. In crystals, the enthalpies of making Li₂O₂, SrO₂ and BaO₂ from their metals' oxides and O₂ were compared with measured ones, at 298 K and with r²SCAN's harmonic modes. HSE06's were too high by 0.29 eV for each added O (a root mean square; 49% of their size), which misses our bar of 0.2 eV, DD-PBE0's by 49%, HISS's by 41% and r²SCAN's by 27%. HSE06's changes between metals were off by 17% of the measured changes, within our bar of 50%. In crystalline β-Ga₂O₃ a spin resonance is put down to a hole that traps itself on one O, though that is disputed. r²SCAN's search found none there, which is a miss. HSE06's direct relaxation was added after that, and so doesn't count, but traps one, with its level 0.14 eV (3% of the gap) over the valence edge. HSE06's gap of amorphous InGaZnO₄ is 21% under measured ones, and DD-PBE0's and HISS's are 8 to 9% over.", "cell": {"atoms": "In24 Ga24 Zn24 O96", "side_Å": 13.49, "film's_density_g/cm³": 5.24}, "site": "cell 6, site 120, an O that was chosen for having the largest share of its cell's highest filled level in r²SCAN", "that_O_in_the_perfect_film": {"its_metals_(and_how_many_O_each_has)": "Zn at 1.83 Å (3 O), Zn at 1.90 Å (4 O), In at 2.11 Å (6 O)", "Bader_charge_e": -1.28, "electron's_potential_energy_over_the_mean_at_O_eV": 0.96, "atoms_within_3.5_Å_of_it_xyz": "O 0.00 0.00 0.00; Zn 0.31 -1.79 0.21; Zn 0.19 1.37 -1.30; In -0.03 1.17 1.76; O 0.75 2.71 0.28; O -2.14 1.30 1.58; O -0.07 -0.71 2.99; O 2.08 -2.38 0.68; O -1.48 2.53 -1.43; O -2.61 -1.60 1.35; O 1.56 1.41 -2.60; O 1.95 1.25 2.42"}, "cell's_gap_eV": {"r²SCAN": 1.4, "HSE06": 2.55, "DD-PBE0": 3.81, "HISS": 3.44, "HSE06, relaxed": 2.63}, "calculated_static_permittivity_in_the_correction": 10.0, "charges": [{"charge": "+2", "starting_structures": "48, of which 3 shared their charge with a band, or had no bond to hold it", "it_is": "a peroxide ion", "bonds": ["O–O at 1.495 Å"], "its_anions": [{"atom": "O", "its_metals_(and_how_many_O_each_has)": "Zn at 2.12 Å (4 O), Zn at 2.17 Å (4 O), In at 2.34 Å (6 O)", "Bader_charge_e": -0.69}, {"atom": "O", "its_metals_(and_how_many_O_each_has)": "Ga at 1.86 Å (4 O), Zn at 1.97 Å (4 O)", "Bader_charge_e": -0.72}], "from_the_chosen_site_Å": 3.37, "film's_change": {"furthest_move": "O by 1.56 Å", "move_over_0.5_Å": "1 O and 2 Zn", "bonds_broken": "1 Ga–O and 1 Zn–O", "bonds_made": "1 Zn–O"}, "atoms_within_3.5_Å_xyz": "O 0.07 -0.74 -0.01; O -0.07 0.74 0.01; Ga -1.77 0.87 -0.76; Zn 0.08 1.27 1.90; Zn 1.95 -1.40 0.74; Zn -0.75 -1.92 -1.64; In -1.00 -2.11 1.55; O -1.33 -0.07 2.55; O -2.42 -0.62 -1.73; O -1.38 1.89 -2.20; O 0.99 -2.11 2.21; O -0.94 -3.21 -0.27; O 1.73 2.41 1.81; O -3.27 1.15 0.20; O 0.61 -1.82 -2.92", "its_own_atoms'_wavenumbers_cm⁻¹": [837, 567, 368, 343, 297, 234], "formation_energy_eV": {"r²SCAN": 3.86, "HSE06": 4.24, "DD-PBE0": 5.35, "HISS": 5.18, "HSE06, relaxed": 4.31}, "of_which_the_images'_correction_in_r²SCAN_eV": 0.54}, {"charge": "+1", "starting_structures": "12, of which 12 spread the hole over many atoms", "no_form_in_r²SCAN": "r²SCAN found none here.", "the_hole_as_it_relaxed_in_HSE06_directly,_with_that_method's_lengths_and_spins": {"atoms_with_at_least_0.1_of_the_hole's_spin": [{"atom": "O", "its_metals_(and_how_many_O_each_has)": "Zn at 1.90 Å (4 O), Zn at 2.03 Å (4 O), In at 2.39 Å (6 O)", "spin": 0.84}], "from_the_chosen_site_Å": 0.11, "from_the_other_charges'_forms_Å": {"+2": 3.4}, "film's_change": {"furthest_move": "Zn by 0.23 Å"}, "formation_energy_eV": {"HSE06, relaxed": 2.28}}}], "levels_from_the_conduction_edge_eV": {"(+2/0)": {"r²SCAN": -1.93, "HSE06": -2.12, "DD-PBE0": -2.68, "HISS": -2.59, "HSE06, relaxed": -2.15}, "(+2/+1)": {"HSE06, relaxed": -2.02}, "(+1/0)": {"HSE06, relaxed": -2.28}}, "those_levels_over_the_valence_edge_eV": {"(+2/0)": {"r²SCAN": -0.53, "HSE06": 0.43, "DD-PBE0": 1.13, "HISS": 0.85, "HSE06, relaxed": 0.48}, "(+2/+1)": {"HSE06, relaxed": 0.61}, "(+1/0)": {"HSE06, relaxed": 0.35}}, "correlation_energy_U,_the_second_electron's_level_less_the_first's_eV": {"HSE06, relaxed": -0.26}, "notes": ["In r²SCAN the level (+2/0) is under the valence edge, so that charge's holes would rather be in the band."], "note_on_the_runs": "A run of rough relaxations has up to four, with the time of all and the steps of the longest.", "run_times": ["rough r²SCAN relaxations of a search, in our DFT code, 26 runs (168 atoms): 240 to 1,245 s each on 4 vCPUs (AMD EPYC, Intel Xeon).", "relaxations with a learned potential, and not DFT (168 atoms): 7 s on one shared H100.", "r²SCAN relaxation and single point, in our DFT code, 2 runs (168 atoms): 252 to 644 s each on 8 vCPUs (AMD EPYC, Intel Xeon).", "single points in HSE06, DD-PBE0, HISS, with the search for lower states, in our DFT code (168 atoms): 42 s on one H100.", "HSE06 relaxation and single point, in our DFT code, 2 runs (168 atoms): 24 to 57 s each on one H100.", "r²SCAN force constants by finite differences, in our DFT code, 2 runs (168 atoms): 468 to 1,568 s each on 8 vCPUs (Intel Xeon).", "rough r²SCAN relaxations of a search, in our DFT code (168 atoms): 49 s on 8 vCPUs (AMD EPYC).", "single points in HSE06, DD-PBE0, HISS, with the search for lower states, in our DFT code (168 atoms): 39 s on one H200.", "HSE06 relaxation and single point, in our DFT code (168 atoms): 30 s on one H200.", "single points in r²SCAN, HSE06, DD-PBE0, HISS, with the search for lower states, in our DFT code (168 atoms): 127 s on one H200.", "single points in HSE06, with the search for lower states, in our DFT code (168 atoms): 37 s on one H200."]}